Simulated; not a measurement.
{"formula": "Sr6As2PSe", "space_group": "P2_1/c", "property": "relaxed structure and formation energy", "method": {"name": "r²SCAN+rVV10", "program": "dft"}, "notes": ["A learned potential took the relaxation's first steps, and DFT finished it. No distortion of lower symmetry was looked for, except any that an order of spins or orbitals brings, so the crystal may be unstable against one.", "The hull is built from a list of measured and predicted phases of these elements, in the same method. Most of those were relaxed by a learned potential and then loosely by DFT, which in a few left the potential's cell as it was.", "The states at the Fermi level are averaged over about 0.1 eV.", "A label such as Sr1 counts that element's sites, in the structure's order.", "Our list of phases has no other structure of this formula, so none was compared."], "caution": "Some of these results are doubtful; see the notes after them.", "values": {"formation_energy_eV_per_atom": -1.386, "energy_above_hull_meV_per_atom": 106, "cohesive_energy_eV_per_atom": 3.79, "band_gap_eV": 0.0, "states_at_fermi_level_per_eV_per_atom": 0.21, "unenhanced_sommerfeld_coefficient_mJ_per_K2_per_mol_of_atoms": 0.49, "density_g_per_cm3": 3.87, "volume_Å3_per_atom": 33.73, "magnetic_order": "ferromagnetic", "kind_of_order_is_decided_in_this_method": true, "net_moment_μB_per_formula_unit": 0.97, "dimensions_of_bonding": 3, "is_polar": false, "nearest_neighbours_Å": {"Sr–P": 2.92, "Sr–Se": 3.02, "Sr–As": 3.16}, "neighbours": {"Sr1": "1 P at 2.97 Å, 1 Se at 3.08 Å and 2 As at 3.16 and 3.19 Å [SrPSeAs₂, with angles of 88 to 143°]", "Sr2": "1 P at 2.98 Å, 1 Se at 3.02 Å, 3 As (1 at 3.18, 1 at 3.33 and 1 at 4.03 Å) and 1 Sr at 3.79 Å", "Sr3": "1 P at 2.92 Å, 1 Se at 3.08 Å, 3 As (1 at 3.16, 1 at 3.32 and 1 at 4.02 Å) and 1 Sr at 3.79 Å", "As": "8 Sr (6 at 3.16 to 3.33 and 2 at 4.02 to 4.03 Å)", "P": "6 Sr (2 at 2.92, 2 at 2.97 and 2 at 2.98 Å)", "Se": "6 Sr (2 at 3.02 and 4 at 3.08 Å)"}, "lowest_mixture_of_other_formulas": [{"formula": "Sr5As3", "space_group": "P6_3/mcm", "share_of_atoms": 0.533, "formation_energy_eV_per_atom": -1.293, "structure_is_from": "the Materials Project"}, {"formula": "Sr5P3", "space_group": "P6_3/mcm", "share_of_atoms": 0.267, "formation_energy_eV_per_atom": -1.217, "structure_is_by_analogy": true}, {"formula": "SrSe", "space_group": "Fm-3m", "share_of_atoms": 0.2, "formation_energy_eV_per_atom": -2.388, "structure_is_from": "the Materials Project"}], "energy_above_that_mixture_meV_per_atom": 106}, "structure": {"cell": {"a": 7.456, "b": 8.26, "c": 13.197, "beta": 123.9}, "sites": [["Sr", "4e", 0.0901, 0.0669, 0.2452], ["Sr", "4e", 0.253, 0.6932, 0.0779], ["Sr", "4e", 0.3929, 0.1816, 0.0766], ["As", "4e", 0.2927, 0.0952, 0.7493], ["P", "2a", 0, 0, 0], ["Se", "2d", 0.5, 0, 0.5]], "relaxed_in": "r²SCAN+rVV10", "before_relaxation": {"source": "a calculated one from the Alexandria database", "space_group": "P2_1/c", "cell": {"a": 7.51, "b": 8.289, "c": 13.386, "beta": 123.63}, "sites": [["Sr", "4e", 0.09, 0.0658, 0.2441], ["Sr", "4e", 0.2556, 0.6947, 0.0793], ["Sr", "4e", 0.3917, 0.182, 0.0772], ["As", "4e", 0.2929, 0.0939, 0.7497], ["P", "2a", 0, 0, 0], ["Se", "2d", 0.5, 0, 0.5]]}}, "notes_on_the_results": {"notes": ["Through its 2 As, 1 P and 1 Se, Sr1 shares edges with 6 Sr, and corners with 12 Sr (Sr–P/As/Se–Sr 87 to 180°). Through their 3 As, 1 P and 1 Se, Sr2 and Sr3 each share edges with 9 Sr, and corners with 13 Sr (Sr–P/As/Se–Sr 88 to 180°).", "The formation energy is relative to fcc Sr (ferromagnetic in r²SCAN+rVV10, unlike the real metal; the moments lower that metal by about 8 meV per Sr atom), grey As, black P (measured enthalpies usually start from red P or else from white P, which lies higher) and trigonal Se.", "DFT often gives a metal weak moments that the real one lacks, so this one's may not be real.", "It has no gap, as the valence and conduction bands overlap, by at least 0.33 eV."], "on_the_method": {"known_error": "On compounds with a large volume per atom in our tests, it missed measured formation enthalpies by 0.06 eV per atom and volumes by 1.7% on average. Its competing phases and elements may have used any of our builds. Put on one zero, their energies agreed within 0.13 meV per atom in nine of ten, but about one magnetic run in fifty ended in another state."}}, "run_times": {"relaxation_and_ground_state": ["The learned potential PET-MAD, first guess at the structure, which DFT may not use (20 atoms): 17 s on 4 vCPUs (AMD EPYC).", "r²SCAN+rVV10 single point, 12 runs (20 atoms): from 7 s (72 k-points, light settings) to 2.4 min (72 k-points, spin-polarised, light settings) on 16 vCPUs, summing to 10 min.", "r²SCAN+rVV10 relaxation, 2 runs (20 atoms, 60 k-points): 17 s (4 steps) and 99 s (spin-polarised, 5 steps) on 16 vCPUs (Intel Xeon).", "r²SCAN+rVV10 single point with band energies, 3 runs (20 atoms, 140 k-points, spin-polarised): from 25 s (bands at 11 k-points) to 2.8 min (bands at 119 k-points) on 16 vCPUs, summing to 4.4 min.", "Together these used 4.4 vCPU-hours."]}}